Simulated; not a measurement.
{"formula": "Ti8Co3Al4", "space_group": "P-4m2", "property": "Bader charges", "method": {"name": "r²SCAN, with Bader's analysis of the density", "program": "our DFT code", "known_error": "In our tests on over 100 crystals, our DFT code's and VASP's mean charges of an element differed by 0.01 e in the median, and by about 0.3 e at most, in perchlorates, where our DFT code's match a calculation with all the electrons."}, "notes": ["Sites are numbered by element in the order of the structure's list, and are given only where an element's atoms differ by 0.05 e or more.", "A Bader charge is not an oxidation state: in a salt it's usually smaller, and in an alloy it also counts how the atoms share the space.", "Our own script averages the atoms' charges, and gives any maximum of the density on a bond between two like atoms of a non-metal or metalloid to those atoms.", "Electrons between the atoms, as in an electride, count as an atom's unless the density has a maximum there.", "The remaining notes are on the crystal's structure and ground state.", "r²SCAN puts the magnetic metals Cr, Fe and Co too low in energy beside many of their compounds, so one that has been made can seem unstable, most of all where that element is among its competing phases.", "r²SCAN can give a metal moments that are too large, or that the real one lacks, and can choose the wrong order."], "caution": "The crystal's structure or ground state is in some doubt; see the notes after the results.", "structure": {"cell": {"a": 4.029, "c": 14.26}, "sites": [["Ti", "2e", 0, 0, 0.25], ["Ti", "2f", 0.5, 0.5, 0.2575], ["Ti", "2g", 0, 0.5, 0.1004], ["Ti", "2g", 0, 0.5, 0.5887], ["Co", "1a", 0, 0, 0], ["Co", "1b", 0.5, 0.5, 0], ["Co", "1c", 0.5, 0.5, 0.5], ["Al", "2g", 0, 0.5, 0.3951], ["Al", "2g", 0, 0.5, 0.8926]], "relaxed_in": "r²SCAN", "starting_structure": "a calculated one from the Alexandria database"}, "values": {"mean_charges_e": {"Ti": 0.73, "Co": -2.1, "Al": 0.11}, "charges_of_unlike_sites_e": {"Ti1": 0.47, "Ti2": 0.55, "Ti3": 0.94, "Ti4": 0.97, "Co1": -1.75, "Co2": -1.77, "Co3": -2.77, "Al1": -0.1, "Al2": 0.32}, "mean_basin_volumes_Å3": {"Ti": 13.7, "Co": 20.0, "Al": 15.4}}, "ground_state": {"method": "r²SCAN", "program": "our DFT code", "energy_above_hull_meV_per_atom": 88, "magnetic_order": "ferromagnetic", "kind_of_order_is_decided_in_this_method": false}, "notes_on_the_results": {"notes": ["The remaining notes are on the crystal's structure and ground state.", "The magnetic order is undecided, since the lowest states are too close to rank with confidence."]}, "run_times": {"this_property": ["Our DFT code, r²SCAN single point with Bader charges (15 atoms, 392 k-points, spin-polarised): 3.3 min on 16 vCPUs (Intel Xeon)."]}}